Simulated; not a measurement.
{"formula": "Hf2Cr3Mn", "space_group": "C2/m", "property": "magnetic ground state among collinear orders", "method": {"name": "r²SCAN", "program": "dft", "known_error": "On metals of V to Ni other than oxides and halides in our tests, it told rightly whether a magnet has a net moment or is an antiferromagnet in 82 of 96, made strong magnets' net moments 14% too large on average, and gave moments to 13 of 22 that have no magnetic order. Its competing phases and elements may have used one too. Put on one zero, their energies agreed within 0.13 meV per atom in nine of ten, but about one magnetic run in fifty ended in another state."}, "notes": ["The moments are spins alone, and a site's is that within a sphere whose radius is about 0.4 of its atom's shortest bond.", "A label such as Cr2 counts that element's sites, in the structure's order.", "The values with spin–orbit coupling rest on a further run, with no atom moved and the spins started along c. All the others leave it out.", "Moments that are too large can reverse the polarisation's sign, as they do in iron.", "r²SCAN puts the magnetic metals Cr, Fe and Co too low in energy beside many of their compounds, so one that has been made can seem unstable, most of all where that element is among its competing phases.", "In our tests r²SCAN made most magnetic metals' net moments too large, a few by over half. A weak moment can be several times too large, and even a large one may not be real."], "caution": "Some of these results are doubtful; see the notes after them.", "structure": {"cell": {"a": 8.68, "b": 5.278, "c": 5.245, "beta": 127.17}, "sites": [["Hf", "4i", 0.3747, 0, 0.6243], ["Cr", "2a", 0, 0, 0], ["Cr", "4e", 0.25, 0.25, 0], ["Mn", "2c", 0, 0, 0.5]], "relaxed_in": "r²SCAN", "starting_structure": "a calculated one from the Alexandria database"}, "values": {"magnetic_order": "ferrimagnetic", "kind_of_order_is_decided_in_this_method": true, "net_moment_μB_per_formula_unit": 0.06, "magnetisation_T": 0.008, "site_moments_μB": {"Hf": -0.04, "Cr2": -2.48, "Cr1": 2.45, "Mn": 2.91}, "spin_polarisation_at_fermi_level_percent": -12, "with_spin_orbit": {"sizes_of_spin_moments_μB": {"Cr": 2.47, "Mn": 2.91}, "net_spin_moment_μB_per_formula_unit": 0.06}, "without_it_on_the_same_k_points": {"sizes_of_spin_moments_μB": {"Cr": 2.47, "Mn": 2.91}, "net_spin_moment_μB_per_formula_unit": 0.06}, "list_of_orders": [{"order": "the ground state's order (spins opposed in 2/3 of the Cr–Mn pairs at 2.57 Å and none of the Mn–Mn pairs at 5.14 Å)", "energy_meV_per_magnetic_atom": -131}, {"order": "spins opposed in half of the Cr–Mn pairs at 2.57 Å and half of the Mn–Mn pairs at 5.14 Å", "energy_meV_per_magnetic_atom": -60}, {"order": "spins opposed in 5/6 of the Cr–Mn pairs at 2.57 Å and half of the Mn–Mn pairs at 5.14 Å (2.0 μB on Cr)", "energy_meV_per_magnetic_atom": -50}, {"order": "parallel spins on Mn with Cr opposed (0.8 μB on Cr)", "energy_meV_per_magnetic_atom": 0}, {"order": "Cr opposed to Mn (spins opposed in all of the Cr–Mn pairs at 2.57 Å and none of the Mn–Mn pairs at 5.14 Å)", "energy_meV_per_magnetic_atom": 29}]}, "ground_state": {"method": "r²SCAN", "program": "dft", "energy_above_hull_meV_per_atom": 61}, "notes_on_the_results": {"notes": ["By their coarse meshes of k-points, the list's energies can be several meV off.", "The polarisation is averaged over about 0.1 eV, and is negative since it favours the minority spin.", "The crystal's relaxation began in space group R-3m with 6 atoms in the primitive cell, and didn't keep that symmetry.", "Spins are opposed in all of the Cr1–Cr2 pairs at 2.54 Å and in all of the Cr2–Mn pairs at 2.54 Å.", "This is the lowest state found from 23 collinear starts. The list's distances and energies, per Cr or Mn atom, are from rougher runs with fewer k-points, on one structure from earlier in the search, far from the final one. With the two compared states relaxed and with the full k-points, this state lies 72 meV per Cr or Mn atom below the state whose large Mn spins are parallel. The list leaves out further states, from −47 up.", "By our own fit to the orders' energies, the couplings compete. So a non-collinear order, which this search leaves out, may be lower."]}}